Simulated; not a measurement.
{"formula": "LaRhIn3", "space_group": "Pnma", "property": "plasma frequency and Fermi velocity", "method": {"name": "r²SCAN", "program": "The DFT code and BoltzTraP2 26.3.1", "known_error": "In our tests on 28 metals, its plasma frequencies missed the measured ones by 13% in the median and were mostly too high, most of all in the magnets Fe and FeSn, at 1.7 and 2.6 times the measured."}, "notes": ["BoltzTraP2 interpolated the bands from 1350 irreducible k-points. The sums over the Fermi surface are at 300 K, without spin–orbit coupling. The plasma frequency is Drude's, unscreened. All electrons are taken to have one mean free path λ, which isn't calculated. Correlations that make electrons heavier are left out."], "values": {"plasma_frequency_eV": 3.11, "rms_fermi_velocity_1e5_m_per_s": 4.02, "resistivity_times_mean_free_path_1e-16_ohm_m2": 23.6, "lowest_plasma_frequency_eV": 2.21, "highest_plasma_frequency_eV": 4.28, "resistivity_times_mean_free_path_along_best_axis_1e-16_ohm_m2": 13.0, "resistivity_times_mean_free_path_along_worst_axis_1e-16_ohm_m2": 39.9}, "structure": {"cell": {"a": 9.116, "b": 4.511, "c": 11.684}, "sites": [["La", "4c", 0.2004, 0.25, 0.0076], ["Rh", "4c", 0.1146, 0.25, 0.3566], ["In", "4c", 0.0543, 0.25, 0.5859], ["In", "4c", 0.3547, 0.25, 0.7135], ["In", "4c", 0.3942, 0.25, 0.2926]], "relaxed_in": "r²SCAN", "starting_structure": "a calculated one from the Alexandria database"}, "ground_state": {"method": "r²SCAN", "program": "dft", "energy_above_hull_meV_per_atom": 37, "magnetic_order": "none"}, "notes_on_the_results": {"notes": ["The plasma frequency is 4.28 eV along b, 2.41 along c and 2.21 along a, with a root mean square of 3.11. On their own k-mesh, these sums have 0.55 states per eV and atom at the Fermi level.", "The resistivity times λ is 13.0 × 10⁻¹⁶ Ω m² along b, 39.6 along c and 39.9 along a, with a harmonic mean of 23.6."]}, "run_times": {"this_property": ["r²SCAN single point with band energies, 10 runs (20 atoms, 108 k-points): from 21 s (bands at 84 k-points) to 2.7 min (bands at 675 k-points) on 16 vCPUs, summing to 18 min.", "BoltzTraP2, band interpolation and Boltzmann transport, 5 runs (20 atoms, 13 bands): from 3 s (40 irreducible k-points) to 11 s (1,350 irreducible k-points) on 4 vCPUs (AMD EPYC), summing to 27 s.", "Together these used 4.7 vCPU-hours."]}}